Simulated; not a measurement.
{"series": "Ions by the loss of C2H4 from M(C2H4)(CO)3, in the gas", "what_changes": "the central atom, M", "about": "These values are gathered from the members' own records, and the series may have further members that aren't given here. A pair of members is compared in the methods that have both. The methods disagree on it if two put it in opposite orders, each by more than any stated margin, and it's otherwise too close to tell if one is within that margin. Signs are counted likewise. A percentage is null where the mean size is within the margin. Agreement between methods doesn't show that they're right.", "quantities": [{"quantity": "the threshold at 0 K of dissociative ionisation, in eV", "methods_and_checks": ["A threshold is the least energy that an electron has to bring for the parts at rest, with no barrier or resonance calculated, and a negative one means that the step gives out energy. Single points in PySCF, in a triple-zeta basis with diffuse functions (quadruple zeta for CCSD(T)), on ωB97X-D3(BJ) structures, with a shared spin–orbit shift and, unless the value is vertical, zero-point energy. A member may never have been made. Each ion has the lowest form that any start reached. Other isomers weren't searched for, and may lie lower. The check that follows covers only the members that are marked as within it. On 16 measured thresholds of dissociative ionisation (of halomethanes, three hydrides and three carbonyls), ωB97M-V is off by a mean of 0.25 eV (2.1%), which passes the limit of 3% that was set beforehand, as do its trends."], "members": [{"member": "e⁻ + Mo(C2H4)(CO)3 → Mo(CO)3⁺ + C2H4 + 2 e⁻", "note": "ωB97M-V is 0.38 eV from CCSD(T) for this value, so the main value is unsure.", "ωB97M-V": 8.96, "PBE0-D3(BJ)": 9.41, "r²SCAN-D4": 9.55, "B2GP-PLYP-D3(BJ)": 9.6, "CCSD(T)": 9.34}, {"member": "e⁻ + Fe(C2H4)(CO)3 → Fe(CO)3⁺ + C2H4 + 2 e⁻", "note": "The methods disagree on the spin of Fe(C2H4)(CO)3: the singlet is lower in B2GP-PLYP-D3(BJ), by up to 1.22 eV. The relaxed Fe(C2H4)(CO)3 is taken as the triplet in every method. ωB97M-V lies 0.42 eV outside the other functionals' range for this value, so the main value is unsure. In smaller compounds of transition metals where it did so, CCSD(T) usually lay towards the others. Its own record has more doubts.", "ωB97M-V": 7.74, "PBE0-D3(BJ)": 8.23, "r²SCAN-D4": 9.15, "B2GP-PLYP-D3(BJ)": 8.16}, {"member": "e⁻ + Ru(C2H4)(CO)3 → Ru(CO)3⁺ + C2H4 + 2 e⁻", "note": "ωB97M-V lies 0.44 eV outside the other functionals' range for this value, so the main value is unsure. In smaller compounds of transition metals where it did so, CCSD(T) usually lay towards the others.", "ωB97M-V": 8.59, "PBE0-D3(BJ)": 9.04, "r²SCAN-D4": 9.3, "B2GP-PLYP-D3(BJ)": 9.4}, {"member": "e⁻ + Ni(C2H4)(CO)3 → Ni(CO)3⁺ + C2H4 + 2 e⁻", "note": "ωB97M-V lies 0.35 eV outside the other functionals' range for this value, so the main value is unsure. In smaller compounds of transition metals where it did so, CCSD(T) usually lay towards the others. The double hybrid lies 1.14 eV outside the other functionals' range for this value. Either side may be wrong, as where one determinant describes a species badly.", "ωB97M-V": 8.2, "PBE0-D3(BJ)": 8.55, "r²SCAN-D4": 9.54, "B2GP-PLYP-D3(BJ)": 10.67}, {"member": "e⁻ + Pt(C2H4)(CO)3 → Pt(CO)3⁺ + C2H4 + 2 e⁻", "ωB97M-V": 8.74, "PBE0-D3(BJ)": 8.97, "r²SCAN-D4": 9.15, "B2GP-PLYP-D3(BJ)": 9.11}], "agreement": {"margin": 0.05, "all methods": {"on_each_member's_sign": {"agree": 5, "disagree": 0}, "on_each_pair's_order": {"agree": 5, "disagree": 4, "too_close_to_tell": 1}}, "PBE0-D3(BJ) against ωB97M-V": {"on_each_member's_sign": {"agree": 5, "disagree": 0}, "on_each_pair's_order": {"agree": 9, "disagree": 1}, "mean_difference": 0.394, "mean_absolute_difference_as_percent_of_the_mean_size": 4.7, "mean_absolute_difference_in_changes_between_members_as_percent_of_their_mean_size": 20.8}, "r²SCAN-D4 against ωB97M-V": {"on_each_member's_sign": {"agree": 5, "disagree": 0}, "on_each_pair's_order": {"agree": 5, "disagree": 3, "too_close_to_tell": 2}, "mean_difference": 0.892, "mean_absolute_difference_as_percent_of_the_mean_size": 10.6, "mean_absolute_difference_in_changes_between_members_as_percent_of_their_mean_size": 92.3}, "B2GP-PLYP-D3(BJ) against ωB97M-V": {"on_each_member's_sign": {"agree": 5, "disagree": 0}, "on_each_pair's_order": {"agree": 6, "disagree": 4}, "mean_difference": 0.942, "mean_absolute_difference_as_percent_of_the_mean_size": 11.2, "mean_absolute_difference_in_changes_between_members_as_percent_of_their_mean_size": 154.0}}}, {"quantity": "the threshold at 0 K of dissociative attachment, with the electron on what remains, in eV", "methods_and_checks": ["A threshold is the least energy that an electron has to bring for the parts at rest, with no barrier or resonance calculated, and a negative one means that the step gives out energy. Single points in PySCF, in a triple-zeta basis with diffuse functions (quadruple zeta for CCSD(T)), on ωB97X-D3(BJ) structures, with a shared spin–orbit shift and, unless the value is vertical, zero-point energy. A member may never have been made. Each ion has the lowest form that any start reached. Other isomers weren't searched for, and may lie lower. Thresholds of attachment aren't checked against measurements."], "members": [{"member": "e⁻ + Mo(C2H4)(CO)3 → Mo(CO)3⁻ + C2H4", "ωB97M-V": 0.17, "PBE0-D3(BJ)": 0.06, "r²SCAN-D4": -0.01, "B2GP-PLYP-D3(BJ)": 0.01, "CCSD(T)": -0.1}, {"member": "e⁻ + Fe(C2H4)(CO)3 → Fe(CO)3⁻ + C2H4", "note": "The methods disagree on the spin of Fe(C2H4)(CO)3: the singlet is lower in B2GP-PLYP-D3(BJ), by up to 1.22 eV. The relaxed Fe(C2H4)(CO)3 is taken as the triplet in every method. The methods disagree on the spin of Fe(CO)3⁻: the quartet is lower in B2GP-PLYP-D3(BJ), by up to 0.21 eV. The relaxed Fe(CO)3⁻ is taken as the doublet in every method. Its own record has more doubts.", "ωB97M-V": -0.24, "PBE0-D3(BJ)": -0.4, "r²SCAN-D4": -0.6, "B2GP-PLYP-D3(BJ)": -0.64}, {"member": "e⁻ + Ru(C2H4)(CO)3 → Ru(CO)3⁻ + C2H4", "ωB97M-V": -0.15, "PBE0-D3(BJ)": -0.25, "r²SCAN-D4": -0.39, "B2GP-PLYP-D3(BJ)": -0.39}, {"member": "e⁻ + Ni(C2H4)(CO)3 → Ni(CO)3⁻ + C2H4", "note": "In the reference determinant of B2GP-PLYP-D3(BJ), Ni(CO)3⁻ is a mixture of spins (⟨S²⟩ is 0.99, against 0.75 for a pure doublet), which makes B2GP-PLYP-D3(BJ) less sure.", "ωB97M-V": -0.26, "PBE0-D3(BJ)": -0.51, "r²SCAN-D4": -0.59, "B2GP-PLYP-D3(BJ)": 0.22}, {"member": "e⁻ + Pt(C2H4)(CO)3 → Pt(CO)3⁻ + C2H4", "ωB97M-V": -0.78, "PBE0-D3(BJ)": -1.02, "r²SCAN-D4": -1.19, "B2GP-PLYP-D3(BJ)": -0.88}], "agreement": {"margin": 0.05, "all methods": {"on_each_member's_sign": {"agree": 3, "disagree": 2}, "on_each_pair's_order": {"agree": 7, "disagree": 3}}, "PBE0-D3(BJ) against ωB97M-V": {"on_each_member's_sign": {"agree": 5, "disagree": 0}, "on_each_pair's_order": {"agree": 9, "disagree": 0, "too_close_to_tell": 1}, "mean_difference": -0.172, "mean_absolute_difference_as_percent_of_the_mean_size": 53.8, "mean_absolute_difference_in_changes_between_members_as_percent_of_their_mean_size": 21.4}, "r²SCAN-D4 against ωB97M-V": {"on_each_member's_sign": {"agree": 4, "disagree": 0, "too_close_to_tell": 1}, "on_each_pair's_order": {"agree": 9, "disagree": 0, "too_close_to_tell": 1}, "mean_difference": -0.304, "mean_absolute_difference_as_percent_of_the_mean_size": 95.0, "mean_absolute_difference_in_changes_between_members_as_percent_of_their_mean_size": 28.9}, "B2GP-PLYP-D3(BJ) against ωB97M-V": {"on_each_member's_sign": {"agree": 3, "disagree": 1, "too_close_to_tell": 1}, "on_each_pair's_order": {"agree": 7, "disagree": 2, "too_close_to_tell": 1}, "mean_difference": -0.084, "mean_absolute_difference_as_percent_of_the_mean_size": 86.2, "mean_absolute_difference_in_changes_between_members_as_percent_of_their_mean_size": 94.5}}}]}